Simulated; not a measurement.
{"formula": "CaAg2Au4Sn", "space_group": "R-3m", "property": "Bader charges", "method": {"name": "r²SCAN, with Bader's analysis of the density", "program": "our DFT code", "known_error": "In our tests on over 100 crystals, our DFT code's and VASP's mean charges of an element differed by 0.01 e in the median, and by about 0.3 e at most, in perchlorates, where our DFT code's match a calculation with all the electrons."}, "notes": ["Sites are numbered by element in the order of the structure's list, and are given only where an element's atoms differ by 0.05 e or more.", "A Bader charge is not an oxidation state: in a salt it's usually smaller, and in an alloy it also counts how the atoms share the space.", "Our own script averages the atoms' charges, and gives any maximum of the density on a bond between two like atoms of a non-metal or metalloid to those atoms.", "Electrons between the atoms, as in an electride, count as an atom's unless the density has a maximum there.", "The values leave out spin–orbit coupling."], "structure": {"cell": {"a": 4.836, "c": 23.284}, "sites": [["Ca", "3a", 0, 0, 0], ["Ag", "6c", 0, 0, 0.2564], ["Au", "6c", 0, 0, 0.1305], ["Au", "6c", 0, 0, 0.3796], ["Sn", "3b", 0, 0, 0.5]], "relaxed_in": "r²SCAN", "starting_structure": "a calculated one from the Alexandria database"}, "values": {"mean_charges_e": {"Ca": 1.42, "Ag": 0.11, "Au": -0.6, "Sn": 0.78}, "charges_of_unlike_sites_e": {"Au1": -0.54, "Au2": -0.67}, "mean_basin_volumes_Å3": {"Ca": 12.2, "Ag": 17.9, "Au": 22.8, "Sn": 17.9}}, "ground_state": {"method": "r²SCAN", "program": "our DFT code", "energy_above_hull_meV_per_atom": 93, "magnetic_order": "none"}, "run_times": {"this_property": ["Our DFT code, r²SCAN single point with Bader charges (8 atoms, 700 k-points): 25 s on 4 vCPUs (AMD EPYC)."]}}